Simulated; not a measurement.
{"series": "HfO2, in a cell of 32 formula units, as a film at 0% strain", "what_changes": "the film's plane", "about": "These values are gathered from the members' own records, and the series may have further members that aren't given here. A pair of members is compared in the methods that have both. The methods disagree on it if two put it in opposite orders, each by more than any stated margin, and it's otherwise too close to tell if one is within that margin. Signs are counted likewise. A percentage is null where the mean size is within the margin. Agreement between methods doesn't show that they're right.", "quantities": [{"quantity": "the monoclinic (P2₁/c) phase's energy over that of the polar phase in the film's named orientation, in meV per formula unit", "methods_and_checks": ["DFT, from structures that the learned potential PET-MAD proposed. Each semilocal functional has its own relaxations, and any other method is a single point on those of r²SCAN+rVV10. A film is a bulk cell, strained from its own composition's stress-free polar phase. This phase takes its lowest orientation on that plane in r²SCAN+rVV10, while the polar one that it's set against isn't turned. The other methods mostly keep that orientation, which needn't be their lowest. The nearest checks against measurements follow, for r²SCAN+rVV10. The tetragonal phase's energy over the monoclinic's at 0 K, against the heats of that change in hot HfO2 and ZrO2: 28% too high on 2 values (mark 30%); the change is 98% off. This missed our marks. Whether the dopants with which one lab found a high remanent polarisation (Y, La, Sr, Ba, Nd, Sm and Er) favour polar over monoclinic HfO2, at 6.25%, more than those with a low one (Al, Ga, In, Mg, Co and Ni): 42 of 42 pairs go the right way. This met our marks. The order within either group wasn't tested. Which way HfO2's phases move with more Y, Sr, Ba, Mg or Ce, against experiment: 5 of 6 go the right way. This met our marks. The wrong one is Mg's."], "members": [{"member": "(001)", "r²SCAN+rVV10": -38.9, "r²SCAN": -53.4, "PBEsol": -54.6, "LDA": -44.7, "HSE06": -58.1, "RPA@r²SCAN": -38.0}, {"member": "(111)", "note": "Its own record lists a doubt. The cell that is listed as the monoclinic phase is strongly distorted, and lies 28% of the way to the tetragonal phase.", "r²SCAN": 24.4, "PBEsol": 35.7, "LDA": 58.4, "HSE06": 9.7}, {"member": "(011)", "r²SCAN+rVV10": 65.1, "r²SCAN": 46.6, "PBEsol": 50.3, "HSE06": 22.1}, {"member": "(101)", "note": "Its own record lists a doubt. The cell that is listed as the monoclinic phase is strongly distorted, and lies 29% of the way to another variant of itself.", "r²SCAN": 42.4, "PBEsol": 64.8, "LDA": 97.2, "HSE06": 25.4}]}, {"quantity": "the tetragonal (P4₂/nmc) phase's energy over that of the polar phase in the film's named orientation, in meV per formula unit", "methods_and_checks": ["DFT, from structures that the learned potential PET-MAD proposed. Each semilocal functional has its own relaxations, and any other method is a single point on those of r²SCAN+rVV10. A film is a bulk cell, strained from its own composition's stress-free polar phase. This phase takes its lowest orientation on that plane in r²SCAN+rVV10, while the polar one that it's set against isn't turned. The other methods mostly keep that orientation, which needn't be their lowest. The nearest checks against measurements follow, for r²SCAN+rVV10. The tetragonal phase's energy over the monoclinic's at 0 K, against the heats of that change in hot HfO2 and ZrO2: 28% too high on 2 values (mark 30%); the change is 98% off. This missed our marks. Whether the dopants with which one lab found a high remanent polarisation (Y, La, Sr, Ba, Nd, Sm and Er) favour polar over monoclinic HfO2, at 6.25%, more than those with a low one (Al, Ga, In, Mg, Co and Ni): 42 of 42 pairs go the right way. This met our marks. The order within either group wasn't tested. Which way HfO2's phases move with more Y, Sr, Ba, Mg or Ce, against experiment: 5 of 6 go the right way. This met our marks. The wrong one is Mg's."], "members": [{"member": "(001)", "r²SCAN+rVV10": 85.8, "r²SCAN": 85.9, "PBEsol": 80.2, "LDA": 76.8, "HSE06": 81.2, "RPA@r²SCAN": 83.0}, {"member": "(111)", "r²SCAN+rVV10": 81.8, "r²SCAN": 83.0, "PBEsol": 75.9, "LDA": 69.6, "HSE06": 77.7}, {"member": "(011)", "r²SCAN+rVV10": 85.0, "r²SCAN": 85.0, "PBEsol": 79.6, "LDA": 76.4, "HSE06": 79.5}, {"member": "(101)", "r²SCAN+rVV10": 82.9, "r²SCAN": 84.2, "PBEsol": 76.8, "HSE06": 79.7}]}, {"quantity": "the best-oriented polar phase's energy over that of the polar phase in the film's named orientation, in meV per formula unit", "methods_and_checks": ["DFT, from structures that the learned potential PET-MAD proposed. Each semilocal functional has its own relaxations, and any other method is a single point on those of r²SCAN+rVV10. A film is a bulk cell, strained from its own composition's stress-free polar phase. This phase takes its lowest orientation on that plane in r²SCAN+rVV10, while the polar one that it's set against isn't turned. The other methods mostly keep that orientation, which needn't be their lowest. The nearest checks against measurements follow, for r²SCAN+rVV10. The tetragonal phase's energy over the monoclinic's at 0 K, against the heats of that change in hot HfO2 and ZrO2: 28% too high on 2 values (mark 30%); the change is 98% off. This missed our marks. Whether the dopants with which one lab found a high remanent polarisation (Y, La, Sr, Ba, Nd, Sm and Er) favour polar over monoclinic HfO2, at 6.25%, more than those with a low one (Al, Ga, In, Mg, Co and Ni): 42 of 42 pairs go the right way. This met our marks. The order within either group wasn't tested. Which way HfO2's phases move with more Y, Sr, Ba, Mg or Ce, against experiment: 5 of 6 go the right way. This met our marks. The wrong one is Mg's."], "members": [{"member": "(001)", "r²SCAN+rVV10": 0.0, "r²SCAN": 0.0, "PBEsol": 0.0, "LDA": 0.0, "HSE06": 0.0, "RPA@r²SCAN": 0.0}, {"member": "(111)", "r²SCAN+rVV10": 0.0, "r²SCAN": 0.0, "PBEsol": 0.0, "LDA": 0.0, "HSE06": 0.0}, {"member": "(011)", "r²SCAN+rVV10": 0.0, "r²SCAN": 0.0, "PBEsol": 0.0, "LDA": 0.0, "HSE06": 0.0}, {"member": "(101)", "r²SCAN+rVV10": 0.0, "r²SCAN": 0.0, "PBEsol": 0.0, "LDA": 0.0, "HSE06": 0.0}], "agreement": {"margin": 2.0, "all methods": {"on_each_member's_sign": {"agree": 0, "disagree": 0, "too_close_to_tell": 4}, "on_each_pair's_order": {"agree": 0, "disagree": 0, "too_close_to_tell": 6}}, "r²SCAN against r²SCAN+rVV10": {"on_each_member's_sign": {"agree": 0, "disagree": 0, "too_close_to_tell": 4}, "on_each_pair's_order": {"agree": 0, "disagree": 0, "too_close_to_tell": 6}, "mean_difference": 0.0, "mean_absolute_difference_as_percent_of_the_mean_size": null, "mean_absolute_difference_in_changes_between_members_as_percent_of_their_mean_size": null}, "PBEsol against r²SCAN+rVV10": {"on_each_member's_sign": {"agree": 0, "disagree": 0, "too_close_to_tell": 4}, "on_each_pair's_order": {"agree": 0, "disagree": 0, "too_close_to_tell": 6}, "mean_difference": 0.0, "mean_absolute_difference_as_percent_of_the_mean_size": null, "mean_absolute_difference_in_changes_between_members_as_percent_of_their_mean_size": null}, "LDA against r²SCAN+rVV10": {"on_each_member's_sign": {"agree": 0, "disagree": 0, "too_close_to_tell": 4}, "on_each_pair's_order": {"agree": 0, "disagree": 0, "too_close_to_tell": 6}, "mean_difference": 0.0, "mean_absolute_difference_as_percent_of_the_mean_size": null, "mean_absolute_difference_in_changes_between_members_as_percent_of_their_mean_size": null}, "HSE06 against r²SCAN+rVV10": {"on_each_member's_sign": {"agree": 0, "disagree": 0, "too_close_to_tell": 4}, "on_each_pair's_order": {"agree": 0, "disagree": 0, "too_close_to_tell": 6}, "mean_difference": 0.0, "mean_absolute_difference_as_percent_of_the_mean_size": null, "mean_absolute_difference_in_changes_between_members_as_percent_of_their_mean_size": null}}}, {"quantity": "the polar phase's gap, in eV", "methods_and_checks": ["DFT, from structures that the learned potential PET-MAD proposed. Each semilocal functional has its own relaxations, and any other method is a single point on those of r²SCAN+rVV10. A film is a bulk cell, strained from its own composition's stress-free polar phase. The gap counts a defect's level. The nearest checks against measurements follow. The HSE06 gap, against a film of Hf0.5Zr0.5O2: 6% too high on 1 value (mark 10%). This met our marks."], "members": [{"member": "(001)", "r²SCAN+rVV10": 4.97, "r²SCAN": 4.98, "PBEsol": 4.38, "LDA": 4.37, "HSE06": 6.14, "G₀W₀@r²SCAN": 6.47}, {"member": "(111)", "r²SCAN+rVV10": 4.98, "r²SCAN": 4.98, "PBEsol": 4.38, "LDA": 4.37, "HSE06": 6.14}, {"member": "(011)", "r²SCAN+rVV10": 4.98, "r²SCAN": 4.98, "PBEsol": 4.38, "LDA": 4.37, "HSE06": 6.14}, {"member": "(101)", "r²SCAN+rVV10": 4.97, "r²SCAN": 4.98, "PBEsol": 4.38, "LDA": 4.37, "HSE06": 6.14}], "agreement": {"margin": 0.03, "all methods": {"on_each_member's_sign": {"agree": 4, "disagree": 0}, "on_each_pair's_order": {"agree": 0, "disagree": 0, "too_close_to_tell": 6}}, "r²SCAN against r²SCAN+rVV10": {"on_each_member's_sign": {"agree": 4, "disagree": 0}, "on_each_pair's_order": {"agree": 0, "disagree": 0, "too_close_to_tell": 6}, "mean_difference": 0.005, "mean_absolute_difference_as_percent_of_the_mean_size": 0.1, "mean_absolute_difference_in_changes_between_members_as_percent_of_their_mean_size": null}, "PBEsol against r²SCAN+rVV10": {"on_each_member's_sign": {"agree": 4, "disagree": 0}, "on_each_pair's_order": {"agree": 0, "disagree": 0, "too_close_to_tell": 6}, "mean_difference": -0.595, "mean_absolute_difference_as_percent_of_the_mean_size": 12.0, "mean_absolute_difference_in_changes_between_members_as_percent_of_their_mean_size": null}, "LDA against r²SCAN+rVV10": {"on_each_member's_sign": {"agree": 4, "disagree": 0}, "on_each_pair's_order": {"agree": 0, "disagree": 0, "too_close_to_tell": 6}, "mean_difference": -0.605, "mean_absolute_difference_as_percent_of_the_mean_size": 12.2, "mean_absolute_difference_in_changes_between_members_as_percent_of_their_mean_size": null}, "HSE06 against r²SCAN+rVV10": {"on_each_member's_sign": {"agree": 4, "disagree": 0}, "on_each_pair's_order": {"agree": 0, "disagree": 0, "too_close_to_tell": 6}, "mean_difference": 1.16, "mean_absolute_difference_as_percent_of_the_mean_size": 23.4, "mean_absolute_difference_in_changes_between_members_as_percent_of_their_mean_size": null}}}, {"quantity": "the barrier to uniform reversal by the tetragonal structure, in meV per formula unit", "methods_and_checks": ["DFT, from structures that the learned potential PET-MAD proposed. Each semilocal functional has its own relaxations, and any other method is a single point on those of r²SCAN+rVV10. A film is a bulk cell, strained from its own composition's stress-free polar phase. A barrier is its top over the starting state, so it leaves out the larger climb from any lower structure on the way. Barriers have no measured values. The nearest checks against measurements follow, for r²SCAN+rVV10. The steepest slope of a uniform reversal's energy against its polarisation, on the route where it's least, against the coercive fields along c of (111) HfO2 films with Ce, Y or Zr: 7.7 times as large on 5 values (mark 50%). This missed our marks. Films switch by nuclei and moving walls."], "members": [{"member": "(001)", "r²SCAN+rVV10": 88.6, "r²SCAN": 87.1, "PBEsol": 82.9, "LDA": 83.2, "HSE06": 83.3, "RPA@r²SCAN": 88.2}, {"member": "(111)", "r²SCAN+rVV10": 86.2, "r²SCAN": 85.0, "PBEsol": 80.4, "LDA": 79.7, "HSE06": 81.0}, {"member": "(011)", "r²SCAN+rVV10": 87.6, "r²SCAN": 86.0, "PBEsol": 82.1, "LDA": 82.4, "HSE06": 81.6}, {"member": "(101)", "r²SCAN+rVV10": 87.5, "r²SCAN": 86.4, "PBEsol": 81.5, "LDA": 80.8, "HSE06": 83.2}], "agreement": {"margin": 2.0, "all methods": {"on_each_member's_sign": {"agree": 4, "disagree": 0}, "on_each_pair's_order": {"agree": 1, "disagree": 0, "too_close_to_tell": 5}}, "r²SCAN against r²SCAN+rVV10": {"on_each_member's_sign": {"agree": 4, "disagree": 0}, "on_each_pair's_order": {"agree": 1, "disagree": 0, "too_close_to_tell": 5}, "mean_difference": -1.35, "mean_absolute_difference_as_percent_of_the_mean_size": 1.5, "mean_absolute_difference_in_changes_between_members_as_percent_of_their_mean_size": null}, "PBEsol against r²SCAN+rVV10": {"on_each_member's_sign": {"agree": 4, "disagree": 0}, "on_each_pair's_order": {"agree": 1, "disagree": 0, "too_close_to_tell": 5}, "mean_difference": -5.75, "mean_absolute_difference_as_percent_of_the_mean_size": 6.6, "mean_absolute_difference_in_changes_between_members_as_percent_of_their_mean_size": null}, "LDA against r²SCAN+rVV10": {"on_each_member's_sign": {"agree": 4, "disagree": 0}, "on_each_pair's_order": {"agree": 1, "disagree": 0, "too_close_to_tell": 5}, "mean_difference": -5.95, "mean_absolute_difference_as_percent_of_the_mean_size": 6.8, "mean_absolute_difference_in_changes_between_members_as_percent_of_their_mean_size": null}, "HSE06 against r²SCAN+rVV10": {"on_each_member's_sign": {"agree": 4, "disagree": 0}, "on_each_pair's_order": {"agree": 1, "disagree": 0, "too_close_to_tell": 5}, "mean_difference": -5.2, "mean_absolute_difference_as_percent_of_the_mean_size": 5.9, "mean_absolute_difference_in_changes_between_members_as_percent_of_their_mean_size": null}}}, {"quantity": "the barrier to uniform reversal across the cation planes, in meV per formula unit", "methods_and_checks": ["DFT, from structures that the learned potential PET-MAD proposed. Each semilocal functional has its own relaxations, and any other method is a single point on those of r²SCAN+rVV10. A film is a bulk cell, strained from its own composition's stress-free polar phase. A barrier is its top over the starting state, so it leaves out the larger climb from any lower structure on the way. Barriers have no measured values. The nearest checks against measurements follow, for r²SCAN+rVV10. The steepest slope of a uniform reversal's energy against its polarisation, on the route where it's least, against the coercive fields along c of (111) HfO2 films with Ce, Y or Zr: 7.7 times as large on 5 values (mark 50%). This missed our marks. Films switch by nuclei and moving walls."], "members": [{"member": "(001)", "r²SCAN+rVV10": 169.9, "r²SCAN": 184.3, "PBEsol": 172.6, "LDA": 168.7, "HSE06": 202.0, "RPA@r²SCAN": 181.5}, {"member": "(111)", "r²SCAN+rVV10": 171.1, "r²SCAN": 184.4, "PBEsol": 173.4, "LDA": 171.7, "HSE06": 200.3}, {"member": "(011)", "r²SCAN+rVV10": 170.5, "r²SCAN": 183.8, "PBEsol": 173.0, "LDA": 170.4, "HSE06": 201.8}, {"member": "(101)", "r²SCAN+rVV10": 173.2, "r²SCAN": 187.1, "PBEsol": 175.6, "LDA": 172.4, "HSE06": 201.1}], "agreement": {"margin": 2.0, "all methods": {"on_each_member's_sign": {"agree": 4, "disagree": 0}, "on_each_pair's_order": {"agree": 0, "disagree": 0, "too_close_to_tell": 6}}, "r²SCAN against r²SCAN+rVV10": {"on_each_member's_sign": {"agree": 4, "disagree": 0}, "on_each_pair's_order": {"agree": 3, "disagree": 0, "too_close_to_tell": 3}, "mean_difference": 13.7, "mean_absolute_difference_as_percent_of_the_mean_size": 8.0, "mean_absolute_difference_in_changes_between_members_as_percent_of_their_mean_size": null}, "PBEsol against r²SCAN+rVV10": {"on_each_member's_sign": {"agree": 4, "disagree": 0}, "on_each_pair's_order": {"agree": 3, "disagree": 0, "too_close_to_tell": 3}, "mean_difference": 2.48, "mean_absolute_difference_as_percent_of_the_mean_size": 1.4, "mean_absolute_difference_in_changes_between_members_as_percent_of_their_mean_size": null}, "LDA against r²SCAN+rVV10": {"on_each_member's_sign": {"agree": 4, "disagree": 0}, "on_each_pair's_order": {"agree": 1, "disagree": 0, "too_close_to_tell": 5}, "mean_difference": -0.375, "mean_absolute_difference_as_percent_of_the_mean_size": 0.4, "mean_absolute_difference_in_changes_between_members_as_percent_of_their_mean_size": null}, "HSE06 against r²SCAN+rVV10": {"on_each_member's_sign": {"agree": 4, "disagree": 0}, "on_each_pair's_order": {"agree": 0, "disagree": 0, "too_close_to_tell": 6}, "mean_difference": 30.1, "mean_absolute_difference_as_percent_of_the_mean_size": 17.6, "mean_absolute_difference_in_changes_between_members_as_percent_of_their_mean_size": null}}}, {"quantity": "the barrier on the lowest free path found, in meV per formula unit", "methods_and_checks": ["DFT, from structures that the learned potential PET-MAD proposed. Each semilocal functional has its own relaxations, and any other method is a single point on those of r²SCAN+rVV10. A film is a bulk cell, strained from its own composition's stress-free polar phase. A barrier is its top over the starting state, so it leaves out the larger climb from any lower structure on the way. On a free path the rows of atoms needn't reverse in step, so its barrier depends on the cell's size. The main method is r²SCAN+rVV10. The other methods have only the saddle that is highest in the main one. Barriers have no measured values. The nearest checks against measurements follow, for r²SCAN+rVV10. The steepest slope of a uniform reversal's energy against its polarisation, on the route where it's least, against the coercive fields along c of (111) HfO2 films with Ce, Y or Zr: 7.7 times as large on 5 values (mark 50%). This missed our marks. Films switch by nuclei and moving walls."], "members": [{"member": "(001)", "r²SCAN+rVV10": 38.2, "r²SCAN": 38.5, "PBEsol": 34.8, "LDA": 37.0, "HSE06": 40.7}, {"member": "(111)", "r²SCAN+rVV10": 62.4, "r²SCAN": 66.7, "PBEsol": 61.2, "LDA": 61.1}, {"member": "(011)", "r²SCAN+rVV10": 56.4, "r²SCAN": 56.5, "PBEsol": 52.3, "LDA": 55.5, "HSE06": 53.5}, {"member": "(101)", "r²SCAN+rVV10": 61.2, "PBEsol": 60.0, "LDA": 59.8}]}, {"quantity": "the polarisation that reverses by the tetragonal structure, in μC/cm²", "methods_and_checks": ["DFT, from structures that the learned potential PET-MAD proposed. Each semilocal functional has its own relaxations, and any other method is a single point on those of r²SCAN+rVV10. A film is a bulk cell, strained from its own composition's stress-free polar phase. The nearest checks against measurements follow, for r²SCAN+rVV10. The polarisation by the tetragonal route, against spontaneous ones inferred from Y-doped HfO2 films: 12% off on 3 values (mark 20%). This met our marks. That polarisation, against √3 times the remanent one of (111) HfO2 films with Ce, Y or Zr: 2.1 times as large on 5 values (mark 20%); the changes are 46% off; 2 of 2 go the right way. This missed our marks. A remanent value counts only the part of a film that is polar and switches."], "members": [{"member": "(001)", "r²SCAN+rVV10": 54.0, "r²SCAN": 52.1, "PBEsol": 54.4, "LDA": 56.8}, {"member": "(111)", "r²SCAN+rVV10": 53.9, "r²SCAN": 52.1, "PBEsol": 54.4, "LDA": 56.8}, {"member": "(011)", "r²SCAN+rVV10": 53.9, "r²SCAN": 52.1, "PBEsol": 54.4, "LDA": 56.8}, {"member": "(101)", "r²SCAN+rVV10": 54.0, "r²SCAN": 52.1, "PBEsol": 54.4, "LDA": 56.8}], "agreement": {"margin": 0.3, "all methods": {"on_each_member's_sign": {"agree": 4, "disagree": 0}, "on_each_pair's_order": {"agree": 0, "disagree": 0, "too_close_to_tell": 6}}, "r²SCAN against r²SCAN+rVV10": {"on_each_member's_sign": {"agree": 4, "disagree": 0}, "on_each_pair's_order": {"agree": 0, "disagree": 0, "too_close_to_tell": 6}, "mean_difference": -1.85, "mean_absolute_difference_as_percent_of_the_mean_size": 3.4, "mean_absolute_difference_in_changes_between_members_as_percent_of_their_mean_size": null}, "PBEsol against r²SCAN+rVV10": {"on_each_member's_sign": {"agree": 4, "disagree": 0}, "on_each_pair's_order": {"agree": 0, "disagree": 0, "too_close_to_tell": 6}, "mean_difference": 0.45, "mean_absolute_difference_as_percent_of_the_mean_size": 0.8, "mean_absolute_difference_in_changes_between_members_as_percent_of_their_mean_size": null}, "LDA against r²SCAN+rVV10": {"on_each_member's_sign": {"agree": 4, "disagree": 0}, "on_each_pair's_order": {"agree": 0, "disagree": 0, "too_close_to_tell": 6}, "mean_difference": 2.85, "mean_absolute_difference_as_percent_of_the_mean_size": 5.3, "mean_absolute_difference_in_changes_between_members_as_percent_of_their_mean_size": null}}}, {"quantity": "the polarisation that reverses across the cation planes, in μC/cm²", "methods_and_checks": ["DFT, from structures that the learned potential PET-MAD proposed. Each semilocal functional has its own relaxations, and any other method is a single point on those of r²SCAN+rVV10. A film is a bulk cell, strained from its own composition's stress-free polar phase. The nearest checks against measurements follow, for r²SCAN+rVV10. The polarisation by the tetragonal route, against spontaneous ones inferred from Y-doped HfO2 films: 12% off on 3 values (mark 20%). This met our marks. That polarisation, against √3 times the remanent one of (111) HfO2 films with Ce, Y or Zr: 2.1 times as large on 5 values (mark 20%); the changes are 46% off; 2 of 2 go the right way. This missed our marks. A remanent value counts only the part of a film that is polar and switches."], "members": [{"member": "(001)", "r²SCAN+rVV10": 68.1, "r²SCAN": 69.3, "PBEsol": 67.7, "LDA": 67.4}, {"member": "(111)", "r²SCAN+rVV10": 68.1, "r²SCAN": 69.3, "PBEsol": 67.7, "LDA": 67.4}, {"member": "(011)", "r²SCAN+rVV10": 68.1, "r²SCAN": 69.3, "PBEsol": 67.7, "LDA": 67.4}, {"member": "(101)", "r²SCAN+rVV10": 68.1, "r²SCAN": 69.3, "PBEsol": 67.7, "LDA": 67.4}], "agreement": {"margin": 0.3, "all methods": {"on_each_member's_sign": {"agree": 4, "disagree": 0}, "on_each_pair's_order": {"agree": 0, "disagree": 0, "too_close_to_tell": 6}}, "r²SCAN against r²SCAN+rVV10": {"on_each_member's_sign": {"agree": 4, "disagree": 0}, "on_each_pair's_order": {"agree": 0, "disagree": 0, "too_close_to_tell": 6}, "mean_difference": 1.2, "mean_absolute_difference_as_percent_of_the_mean_size": 1.8, "mean_absolute_difference_in_changes_between_members_as_percent_of_their_mean_size": null}, "PBEsol against r²SCAN+rVV10": {"on_each_member's_sign": {"agree": 4, "disagree": 0}, "on_each_pair's_order": {"agree": 0, "disagree": 0, "too_close_to_tell": 6}, "mean_difference": -0.4, "mean_absolute_difference_as_percent_of_the_mean_size": 0.6, "mean_absolute_difference_in_changes_between_members_as_percent_of_their_mean_size": null}, "LDA against r²SCAN+rVV10": {"on_each_member's_sign": {"agree": 4, "disagree": 0}, "on_each_pair's_order": {"agree": 0, "disagree": 0, "too_close_to_tell": 6}, "mean_difference": -0.7, "mean_absolute_difference_as_percent_of_the_mean_size": 1.0, "mean_absolute_difference_in_changes_between_members_as_percent_of_their_mean_size": null}}}]}